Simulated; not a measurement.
{"formula": "BaSr9Ca4", "space_group": "P6_3/mmc", "property": "relaxed structure and formation energy", "method": {"name": "r²SCAN", "program": "dft", "known_error": "On alloys and other crystals with few anions or none in our tests, it missed measured formation enthalpies by 0.05 eV per atom and volumes by 1.5% on average. Its competing phases and elements may have used any of our builds. Put on one zero, their energies agreed within 0.13 meV per atom in nine of ten, but about one magnetic run in fifty ended in another state."}, "notes": ["A learned potential took the relaxation's first steps, and DFT finished it. No distortion of lower symmetry was looked for, except any that an order of spins or orbitals brings, so the crystal may be unstable against one.", "The hull is built from a list of measured and predicted phases of these elements, in the same method. Most of those were relaxed by a learned potential and then loosely by DFT, which in a few left the potential's cell as it was.", "The states at the Fermi level are averaged over about 0.1 eV.", "A label such as Sr1 counts that element's sites, in the structure's order.", "The formation energy is relative to bcc Ba, fcc Sr (ferromagnetic in r²SCAN, unlike the real metal; the moments lower that metal by about 8 meV per Sr atom) and fcc Ca.", "Our list of phases has no other structure of this formula, so none was compared.", "r²SCAN can give a metal moments that are too large, or that the real one lacks, and can choose the wrong order."], "structure": {"cell": {"a": 11.996, "c": 12.166}, "sites": [["Ba", "2c", "1/3", "2/3", 0.25], ["Sr", "6h", 0.5422, 0.0844, 0.25], ["Sr", "12k", 0.1971, 0.3942, 0.0467], ["Ca", "2a", 0, 0, 0], ["Ca", "6h", 0.8918, 0.7836, 0.25]], "relaxed_in": "r²SCAN", "before_relaxation": {"source": "a calculated one from the Alexandria database", "space_group": "P6_3/mmc", "cell": {"a": 11.857, "c": 12.232}, "sites": [["Ba", "2c", "1/3", "2/3", 0.25], ["Sr", "6h", 0.541, 0.082, 0.25], ["Sr", "12k", 0.1961, 0.3922, 0.0435], ["Ca", "2a", 0, 0, 0], ["Ca", "6h", 0.8923, 0.7846, 0.25]]}}, "values": {"formation_energy_eV_per_atom": 0.062, "energy_above_hull_meV_per_atom": 73, "cohesive_energy_eV_per_atom": 1.83, "band_gap_eV": 0.0, "states_at_fermi_level_per_eV_per_atom": 0.88, "unenhanced_sommerfeld_coefficient_mJ_per_K2_per_mol_of_atoms": 2.08, "density_g_per_cm3": 2.38, "volume_Å3_per_atom": 54.15, "magnetic_order": "antiferromagnetic", "kind_of_order_is_decided_in_this_method": true, "net_moment_μB_per_formula_unit": 0.0, "dimensions_of_bonding": 3, "is_polar": false, "nearest_neighbours_Å": {"Ba–Sr": 3.76, "Ca–Ca": 3.78, "Sr–Ca": 4.05}, "neighbours": {"Ba": "9 Sr (6 at 3.76 and 3 at 4.34 Å)", "Sr1": "2 Ca at 4.06 Å, 1 Ba at 4.34 Å and 10 Sr (2 at 4.48, 4 at 4.52 and 4 at 4.55 Å)", "Sr2": "1 Ba at 3.76 Å, 4 Ca (1 at 4.05, 1 at 4.13 and 2 at 4.33 Å) and 6 Sr (2 at 4.25, 2 at 4.52 and 2 at 4.55 Å)", "Ca1": "6 Ca at 3.78 Å and 6 Sr at 4.13 Å [icosahedron]", "Ca2": "4 Ca (2 at 3.78 and 2 at 3.89 Å) and 8 Sr (2 at 4.05, 2 at 4.06 and 4 at 4.33 Å) [icosahedron]"}, "lowest_mixture_of_other_formulas": [{"formula": "Sr2Ca", "space_group": "P-3m1", "share_of_atoms": 0.857, "formation_energy_eV_per_atom": -0.01, "structure_is_from": "our own calculations"}, {"formula": "BaSr", "space_group": "C2/m", "share_of_atoms": 0.143, "formation_energy_eV_per_atom": -0.016, "structure_is_by_analogy": true}], "energy_above_that_mixture_meV_per_atom": 73}, "run_times": {"relaxation_and_ground_state": ["The learned potential PET-MAD, first guess at the structure, which DFT may not use (28 atoms): 16 s on 4 vCPUs (AMD EPYC).", "r²SCAN single point (28 atoms, 2×2×2 k-mesh, spin-polarised): 2.1 min on 4 vCPUs (Intel Xeon).", "r²SCAN single point, 6 runs (light settings): from 28 s (28 atoms, 4×4×4 k-mesh) to 9.1 min (56 atoms, 32 k-points, spin-polarised) on 16 vCPUs (Intel Xeon), summing to 24 min.", "r²SCAN relaxation, 4 runs (28 atoms, spin-polarised): from 2.9 min (100 k-points, 2 steps) to 9.7 min (48 k-points, 7 steps) on 16 vCPUs (Intel Xeon), summing to 20 min.", "r²SCAN single point with band energies (28 atoms, 100 k-points, bands at 28 k-points, spin-polarised): 18 min on 16 vCPUs (Intel Xeon).", "Together these used 17 vCPU-hours."]}}